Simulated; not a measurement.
{"material": "monolayer α-In₂Se₃ (tetrahedral In down) on NiAl(110)", "family": "contacts to monolayer semiconductors", "design": {"channel": "tetra-down-In2Se3", "contact": "NiAl", "face": null}, "system": "monolayer α-In₂Se₃ (tetrahedral In down) on NiAl(110)", "channel": "α-In₂Se₃ (tetrahedral In down)", "contact": "NiAl", "contact_structure": "B2", "contact_face": "(110)", "method": "One unstrained sheet on a slab of the contact, relaxed in r²SCAN+rVV10 by our DFT code, with 0.1 eV of Gaussian smearing, from a structure that the learned potential PET-MAD had chosen and relaxed. The free sheet's HSE06 band edges, with spin–orbit shifts from r²SCAN in VASP, are placed by the electrostatic potential at the sheet's innermost atoms. The values are the cells' weighted mean.", "check_against_measurements": {"summary": "Against published spectra of 18 monolayers on clean conductors (such as those of Bruix et al.), hole barriers were 0.20 eV off (root mean square, and 0.64 at worst), and the change from one channel to another 0.13 eV off, while three monolayer transistors' electron barriers (Xing et al. and Liu et al.) were 0.16 to 0.63 eV under the calculated ones. The change from one contact to another is much less sure: in those spectra it was 0.23 eV off, no better than predicting no change (0.20), and in devices, mostly of thicker flakes that were calculated as one sheet, it was 0.34 eV off against 0.42, a gain that rests on one laboratory's series, with only 5 of 14 large calculated changes measured at half their size or more. One more measured contact gave no result, as its relaxation didn't settle. A later comparison, with one spectrum each of MoSSe, WSSe, PtTe₂, phosphorene, arsenene and PbI₂ (such as that of Sakano et al.), was worse: their hole barriers were 0.38 eV off (0.73 for phosphorene), and a change of channel 0.41 eV, against 0.73 for predicting none. Beyond those, only the dichalcogenides of Mo and W, PtSe₂, InSe and GaSe were compared. The other properties, the metallic compounds and most of the other contacts weren't.", "properties": {"electron barrier": {"bar": "missed, with an error of 0.23 eV in a change of contact in spectra, against 0.20 for predicting no change, though it met the bar in devices and, over all the spectra, for a change of channel", "least_change_taken_as_resolved": "0.45 eV"}, "hole barrier": {"bar": "missed, with an error of 0.23 eV in a change of contact in spectra, against 0.20 for predicting no change, though it met the bar in devices and, over all the spectra, for a change of channel", "least_change_taken_as_resolved": "0.45 eV"}}, "failed": {"a barrier's change between two contacts, against spectra": "an error in a change of 0.23 eV, against a bar of 0.40 and 0.20 for predicting no change, though it beat that against devices"}}, "limits": "This is an ideal, clean and static contact to an undoped sheet, unlike a metal that is evaporated straight onto one. The free sheet's edges are moved rigidly, which leaves out the contact's screening of the gap and the mixing of their states. Barriers read from transistors can be far lower. Only pure Fe, Co and Ni have spin, and no charge density wave is looked for, though a contact's free top layer can relax into one. The sheet can shift one thin slab's work function by up to about 0.3 eV.", "notes": ["its edges are moved with the potential at its middle, so once carriers enter a band that lies on one side, the barriers can be off by about 0.3 eV"], "definitions": "The electron barrier is the sheet's conduction edge less the Fermi level, and the hole barrier the Fermi level less its valence edge. The spacing is between the two facing planes of atoms. The work of separation parts the two without letting either relax.", "free_sheet": {"structure": "α", "lattice_A": [4.028, 4.028], "ionisation_energy_eV": 5.498, "electron_affinity_eV": 3.96}, "values": {"electron_barrier_eV": 0.533, "hole_barrier_eV": 1.004, "work_function_of_slab_underside_eV": 4.878, "vacuum_level_change_on_adding_sheet_eV": 0.983, "rigid_work_of_separation_J_per_m2": 0.35, "spacing_between_outer_planes_A": 3.18}, "cells": [{"contact_thickness": "5 planes", "contact_strains": [-0.0031, -0.0233], "area_A2": 56.2, "weight": 0.5, "values": {"electron_barrier_eV": 0.474, "hole_barrier_eV": 1.063, "work_function_of_slab_underside_eV": 4.873, "vacuum_level_change_on_adding_sheet_eV": 0.928, "rigid_work_of_separation_J_per_m2": 0.391, "spacing_between_outer_planes_A": 2.985}, "largest_force_eV_per_A": 0.02, "structure_from_learned_potential": {"cell_A": [[4.028, 0.0, 0.0], [0.0, 13.953, 0.0], [0.0, 0.0, 32.043]], "symbols": ["Se", "In", "Se", "In", "Se", "Se", "In", "Se", "In", "Se", "Se", "In", "Se", "In", "Se", "Se", "In", "Se", "In", "Se", "Al", "Al", "Al", "Al", "Al", "Ni", "Ni", "Ni", "Ni", "Ni", "Al", "Al", "Al", "Al", "Al", "Ni", "Ni", "Ni", "Ni", "Ni", "Al", "Al", "Al", "Al", "Al", "Ni", "Ni", "Ni", "Ni", "Ni", "Al", "Al", "Al", "Al", "Al", "Ni", "Ni", "Ni", "Ni", "Ni", "Al", "Al", "Al", "Al", "Al", "Ni", "Ni", "Ni", "Ni", "Ni"], "positions_A": [[0.012, 1.604, 18.266], [0.011, 3.911, 19.56], [0.041, 3.916, 22.067], [2.059, 2.771, 23.781], [0.045, 1.552, 25.021], [2.029, 4.987, 18.179], [2.03, 7.327, 19.449], [2.057, 7.375, 21.959], [4.074, 6.243, 23.702], [2.06, 5.112, 25.043], [0.018, 8.529, 18.223], [0.023, 10.958, 19.306], [0.044, 10.919, 21.829], [2.058, 9.729, 23.542], [0.044, 8.615, 24.894], [2.038, 12.144, 17.955], [2.023, 14.349, 19.477], [2.056, 14.42, 21.988], [4.075, 13.221, 23.605], [2.061, 12.03, 24.882], [0.002, 0.01, 15.27], [0.002, 2.792, 15.31], [0.002, 5.594, 15.267], [0.002, 8.366, 15.405], [0.002, 11.137, 15.244], [2.017, 1.401, 15.173], [2.017, 4.182, 15.257], [2.016, 6.989, 15.163], [2.015, 9.752, 15.164], [2.016, 12.554, 15.376], [2.014, 0.0, 13.238], [2.014, 2.791, 13.238], [2.014, 5.581, 13.238], [2.014, 8.372, 13.238], [2.014, 11.162, 13.238], [0.0, 1.395, 13.18], [0.0, 4.186, 13.18], [0.0, 6.976, 13.18], [0.0, 9.767, 13.18], [0.0, 12.558, 13.18], [0.0, 0.0, 11.164], [0.0, 2.791, 11.164], [0.0, 5.581, 11.164], [0.0, 8.372, 11.164], [0.0, 11.162, 11.164], [2.014, 1.395, 11.172], [2.014, 4.186, 11.172], [2.014, 6.976, 11.172], [2.014, 9.767, 11.172], [2.014, 12.558, 11.172], [2.014, 0.0, 9.11], [2.014, 2.791, 9.11], [2.014, 5.581, 9.11], [2.014, 8.372, 9.11], [2.014, 11.162, 9.11], [0.0, 1.395, 9.154], [0.0, 4.186, 9.154], [0.0, 6.976, 9.154], [0.0, 9.767, 9.154], [0.0, 12.558, 9.154], [0.0, 0.0, 7.0], [0.0, 2.791, 7.0], [0.0, 5.581, 7.0], [0.0, 8.372, 7.0], [0.0, 11.162, 7.0], [2.014, 1.395, 7.155], [2.014, 4.186, 7.155], [2.014, 6.976, 7.155], [2.014, 9.767, 7.155], [2.014, 12.558, 7.155]]}, "structure_after_dft": {"cell_A": [[4.028, 0.0, 0.0], [0.0, 13.953, 0.0], [0.0, 0.0, 32.043]], "symbols": ["Se", "In", "Se", "In", "Se", "Se", "In", "Se", "In", "Se", "Se", "In", "Se", "In", "Se", "Se", "In", "Se", "In", "Se", "Al", "Al", "Al", "Al", "Al", "Ni", "Ni", "Ni", "Ni", "Ni", "Al", "Al", "Al", "Al", "Al", "Ni", "Ni", "Ni", "Ni", "Ni", "Al", "Al", "Al", "Al", "Al", "Ni", "Ni", "Ni", "Ni", "Ni", "Al", "Al", "Al", "Al", "Al", "Ni", "Ni", "Ni", "Ni", "Ni", "Al", "Al", "Al", "Al", "Al", "Ni", "Ni", "Ni", "Ni", "Ni"], "positions_A": [[0.015, 1.741, 18.302], [0.016, 4.007, 19.658], [0.028, 3.949, 22.164], [2.044, 2.781, 23.828], [0.029, 1.529, 25.035], [2.03, 5.109, 18.349], [2.027, 7.469, 19.533], [2.042, 7.392, 22.043], [4.058, 6.262, 23.802], [2.044, 5.116, 25.133], [0.013, 8.616, 18.261], [0.012, 11.074, 19.31], [0.027, 10.919, 21.836], [2.043, 9.736, 23.573], [0.029, 8.65, 24.962], [2.025, 12.225, 17.937], [2.029, 14.432, 19.453], [2.04, 14.45, 21.973], [4.056, 13.219, 23.56], [2.042, 12.054, 24.877], [0.0, 0.014, 15.241], [0.0, 2.794, 15.315], [0.0, 5.589, 15.261], [0.0, 8.363, 15.388], [0.001, 11.131, 15.215], [2.014, 1.41, 15.122], [2.014, 4.187, 15.166], [2.014, 6.983, 15.124], [2.015, 9.741, 15.118], [2.015, 12.541, 15.325], [2.014, 0.0, 13.201], [2.014, 2.791, 13.201], [2.014, 5.581, 13.201], [2.014, 8.372, 13.201], [2.014, 11.162, 13.201], [0.0, 1.395, 13.167], [0.0, 4.186, 13.167], [0.0, 6.976, 13.167], [0.0, 9.767, 13.167], [0.0, 12.558, 13.167], [0.0, 0.0, 11.147], [0.0, 2.791, 11.147], [0.0, 5.581, 11.147], [0.0, 8.372, 11.147], [0.0, 11.162, 11.147], [2.014, 1.395, 11.15], [2.014, 4.186, 11.15], [2.014, 6.976, 11.15], [2.014, 9.767, 11.15], [2.014, 12.558, 11.15], [2.014, 0.0, 9.107], [2.014, 2.791, 9.107], [2.014, 5.581, 9.107], [2.014, 8.372, 9.107], [2.014, 11.162, 9.107], [0.0, 1.395, 9.121], [0.0, 4.186, 9.121], [0.0, 6.976, 9.121], [0.0, 9.767, 9.121], [0.0, 12.558, 9.121], [0.0, 0.0, 6.971], [0.0, 2.791, 6.971], [0.0, 5.581, 6.971], [0.0, 8.372, 6.971], [0.0, 11.162, 6.971], [2.014, 1.395, 7.173], [2.014, 4.186, 7.173], [2.014, 6.976, 7.173], [2.014, 9.767, 7.173], [2.014, 12.558, 7.173]]}}, {"contact_thickness": "6 planes", "contact_strains": [-0.0031, -0.0233], "area_A2": 56.2, "weight": 0.5, "values": {"electron_barrier_eV": 0.592, "hole_barrier_eV": 0.945, "work_function_of_slab_underside_eV": 4.884, "vacuum_level_change_on_adding_sheet_eV": 1.037, "rigid_work_of_separation_J_per_m2": 0.308, "spacing_between_outer_planes_A": 3.375}, "largest_force_eV_per_A": 0.011, "structure_from_learned_potential": {"cell_A": [[4.028, 0.0, 0.0], [0.0, 13.953, 0.0], [0.0, 0.0, 34.08]], "symbols": ["Se", "In", "Se", "In", "Se", "Se", "In", "Se", "In", "Se", "Se", "In", "Se", "In", "Se", "Se", "In", "Se", "In", "Se", "Al", "Al", "Al", "Al", "Al", "Ni", "Ni", "Ni", "Ni", "Ni", "Al", "Al", "Al", "Al", "Al", "Ni", "Ni", "Ni", "Ni", "Ni", "Al", "Al", "Al", "Al", "Al", "Ni", "Ni", "Ni", "Ni", "Ni", "Al", "Al", "Al", "Al", "Al", "Ni", "Ni", "Ni", "Ni", "Ni", "Al", "Al", "Al", "Al", "Al", "Ni", "Ni", "Ni", "Ni", "Ni", "Al", "Al", "Al", "Al", "Al", "Ni", "Ni", "Ni", "Ni", "Ni"], "positions_A": [[4.036, 12.715, 20.315], [4.048, 15.03, 21.592], [4.044, 15.036, 24.1], [6.052, 13.88, 25.803], [4.039, 12.678, 27.062], [6.064, 16.11, 20.215], [6.057, 18.445, 21.501], [6.06, 18.494, 24.011], [8.073, 17.357, 25.75], [6.06, 16.216, 27.08], [4.045, 19.656, 20.282], [4.048, 22.075, 21.388], [4.041, 22.031, 23.911], [6.048, 20.843, 25.614], [4.036, 19.721, 26.959], [6.063, 23.255, 20.042], [6.047, 25.472, 21.537], [6.056, 25.523, 24.047], [8.068, 24.332, 25.684], [6.054, 23.143, 26.962], [0.003, -0.002, 17.35], [0.002, 2.804, 17.309], [0.001, 5.577, 17.452], [0.002, 8.348, 17.29], [0.003, 11.17, 17.316], [2.018, 1.391, 17.308], [2.015, 4.199, 17.207], [2.014, 6.962, 17.209], [2.017, 9.764, 17.39], [2.016, 12.561, 17.215], [2.014, 0.0, 15.282], [2.014, 2.791, 15.282], [2.014, 5.581, 15.282], [2.014, 8.372, 15.282], [2.014, 11.162, 15.282], [0.0, 1.395, 15.223], [0.0, 4.186, 15.223], [0.0, 6.976, 15.223], [0.0, 9.767, 15.223], [0.0, 12.558, 15.223], [0.0, 0.0, 13.204], [0.0, 2.791, 13.204], [0.0, 5.581, 13.204], [0.0, 8.372, 13.204], [0.0, 11.162, 13.204], [2.014, 1.395, 13.225], [2.014, 4.186, 13.225], [2.014, 6.976, 13.225], [2.014, 9.767, 13.225], [2.014, 12.558, 13.225], [2.014, 0.0, 11.172], [2.014, 2.791, 11.172], [2.014, 5.581, 11.172], [2.014, 8.372, 11.172], [2.014, 11.162, 11.172], [0.0, 1.395, 11.154], [0.0, 4.186, 11.154], [0.0, 6.976, 11.154], [0.0, 9.767, 11.154], [0.0, 12.558, 11.154], [0.0, 0.0, 9.103], [0.0, 2.791, 9.103], [0.0, 5.581, 9.103], [0.0, 8.372, 9.103], [0.0, 11.162, 9.103], [2.014, 1.395, 9.155], [2.014, 4.186, 9.155], [2.014, 6.976, 9.155], [2.014, 9.767, 9.155], [2.014, 12.558, 9.155], [2.014, 0.0, 7.0], [2.014, 2.791, 7.0], [2.014, 5.581, 7.0], [2.014, 8.372, 7.0], [2.014, 11.162, 7.0], [0.0, 1.395, 7.151], [0.0, 4.186, 7.151], [0.0, 6.976, 7.151], [0.0, 9.767, 7.151], [0.0, 12.558, 7.151]]}, "structure_after_dft": {"cell_A": [[4.028, 0.0, 0.0], [0.0, 13.953, 0.0], [0.0, 0.0, 34.08]], "symbols": ["Se", "In", "Se", "In", "Se", "Se", "In", "Se", "In", "Se", "Se", "In", "Se", "In", "Se", "Se", "In", "Se", "In", "Se", "Al", "Al", "Al", "Al", "Al", "Ni", "Ni", "Ni", "Ni", "Ni", "Al", "Al", "Al", "Al", "Al", "Ni", "Ni", "Ni", "Ni", "Ni", "Al", "Al", "Al", "Al", "Al", "Ni", "Ni", "Ni", "Ni", "Ni", "Al", "Al", "Al", "Al", "Al", "Ni", "Ni", "Ni", "Ni", "Ni", "Al", "Al", "Al", "Al", "Al", "Ni", "Ni", "Ni", "Ni", "Ni", "Al", "Al", "Al", "Al", "Al", "Ni", "Ni", "Ni", "Ni", "Ni"], "positions_A": [[4.032, 12.826, 20.592], [4.032, 15.147, 21.853], [4.033, 15.11, 24.361], [6.047, 13.95, 26.048], [4.033, 12.771, 27.34], [6.047, 16.278, 20.573], [6.047, 18.614, 21.796], [6.047, 18.594, 24.307], [8.061, 17.433, 26.011], [6.047, 16.286, 27.339], [4.033, 19.787, 20.552], [4.032, 22.138, 21.775], [4.033, 22.094, 24.285], [6.047, 20.918, 25.965], [4.033, 19.771, 27.292], [6.046, 23.303, 20.518], [6.046, 25.6, 21.821], [6.047, 25.59, 24.332], [8.061, 24.411, 25.993], [6.047, 23.237, 27.293], [0.0, -0.002, 17.284], [0.0, 2.796, 17.255], [0.0, 5.581, 17.332], [0.0, 8.364, 17.248], [0.0, 11.166, 17.264], [2.014, 1.391, 17.1], [2.014, 4.195, 17.081], [2.014, 6.967, 17.079], [2.014, 9.768, 17.118], [2.014, 12.56, 17.08], [2.014, 0.0, 15.152], [2.014, 2.791, 15.152], [2.014, 5.581, 15.152], [2.014, 8.372, 15.152], [2.014, 11.162, 15.152], [0.0, 1.395, 15.135], [0.0, 4.186, 15.135], [0.0, 6.976, 15.135], [0.0, 9.767, 15.135], [0.0, 12.558, 15.135], [0.0, 0.0, 13.099], [0.0, 2.791, 13.099], [0.0, 5.581, 13.099], [0.0, 8.372, 13.099], [0.0, 11.162, 13.099], [2.014, 1.395, 13.118], [2.014, 4.186, 13.118], [2.014, 6.976, 13.118], [2.014, 9.767, 13.118], [2.014, 12.558, 13.118], [2.014, 0.0, 11.066], [2.014, 2.791, 11.066], [2.014, 5.581, 11.066], [2.014, 8.372, 11.066], [2.014, 11.162, 11.066], [0.0, 1.395, 11.05], [0.0, 4.186, 11.05], [0.0, 6.976, 11.05], [0.0, 9.767, 11.05], [0.0, 12.558, 11.05], [0.0, 0.0, 9.017], [0.0, 2.791, 9.017], [0.0, 5.581, 9.017], [0.0, 8.372, 9.017], [0.0, 11.162, 9.017], [2.014, 1.395, 9.026], [2.014, 4.186, 9.026], [2.014, 6.976, 9.026], [2.014, 9.767, 9.026], [2.014, 12.558, 9.026], [2.014, 0.0, 6.875], [2.014, 2.791, 6.875], [2.014, 5.581, 6.875], [2.014, 8.372, 6.875], [2.014, 11.162, 6.875], [0.0, 1.395, 7.084], [0.0, 4.186, 7.084], [0.0, 6.976, 7.084], [0.0, 9.767, 7.084], [0.0, 12.558, 7.084]]}}], "notes_on_the_results": {"notes": ["the sheet is polar, so its ionisation energy and affinity are those of the side that faces the contact; on the free sheet's far side the vacuum level differs from that side's by +1.36 eV, in r²SCAN"]}, "run_times": ["starting structure from the learned potential PET-MAD, 2 runs (70 to 80 atoms): 37 to 64 s each on 16 vCPUs (AMD EPYC).", "r²SCAN+rVV10 relaxation in our DFT code, 2 runs (70 to 80 atoms): 485 to 2,051 s each on 16 vCPUs (AMD EPYC, Intel Xeon).", "r²SCAN+rVV10 single point in our DFT code, 2 runs (70 to 80 atoms): 118 to 262 s each on 60 vCPUs (AMD EPYC).", "r²SCAN+rVV10 single points on the whole and its two parts in our DFT code, 2 runs (70 to 80 atoms): 293 to 582 s each on 16 vCPUs (AMD EPYC, Intel Xeon)."]}